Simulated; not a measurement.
{"formula": "C14H17Cl3CuN2O2", "space_group": "P-1", "property": "orbital make-up of the electronic states", "method": {"name": "r²SCAN+rVV10, with Löwdin's projections of the states", "program": "our DFT code", "known_error": "In our tests on 61 crystals, our DFT code and VASP agreed within 0.05 eV on a centre and 1 point on a share nine times in ten, but another choice of orbitals often changes a share by 10 to 60% of itself, and typically moves a centre by 0.1 eV, or by 0.3 for an early metal's d and 0.7 for a metal's p."}, "notes": ["Our DFT code projects the states on free atoms' orbitals, made orthogonal by Löwdin's method, and our own script averages over energy, so counts and shares are approximate.", "A shell's centre is the mean energy of the middle 80% of its filled states, over all its element's atoms, and its marks are the means around their 10% and 90% points. Its count includes its share of the bonds, so a formally empty shell has one too.", "What a shell has below the lowest energy that is counted, as in the 2s bands of N, O and F, is left out, so its count can be short.", "Energies are from the valence-band top, and states are counted down to −12 eV. A shell may have gaps between its marks, so its centre is a mean and needn't be a level. Weight in a distant band can pull a mark far out, and the centre too.", "The shares of the highest filled and the lowest empty state are means over any states that are degenerate with them. Those within 0.3 eV can differ, since a flatter band nearby can outweigh that state.", "The rest of the states lies in shells that aren't named, such as most elements' outer s, or in no orbital, as between the atoms. Most metals' empty p shells aren't projected on, so their neighbours' counts and shares take in part of that weight.", "The remaining notes are on the crystal's structure and ground state.", "r²SCAN binds monovalent Cu in oxides too weakly against divalent Cu and the metal, by about 0.1 eV for each Cu atom in our test against measurement. So it makes Cu₂O unstable against CuO and Cu, though the real one is stable. r²SCAN binds monovalent Cu in halides too weakly against divalent Cu and the metal, by 0.3 to 0.5 eV for each Cu atom in our tests against measurement. So it makes the real CuCl, CuBr and CuI unstable, and halides with less Cu too stable.", "Without a U, the gap in r²SCAN+rVV10 of a compound with moments on an open d shell can be several times too narrow.", "r²SCAN+rVV10 can choose the wrong magnetic order, or give one to a crystal that really has none."], "structure": {"cell": {"a": 5.935, "b": 9.632, "c": 15.225, "alpha": 98.75, "beta": 93.95, "gamma": 104.8}, "sites": [["N", "2i", 0.0031, 0.3135, 0.232], ["N", "2i", 0.0929, 0.3317, 0.3201], ["H", "2i", 0.0753, 0.8918, 0.5473], ["H", "2i", 0.0436, 0.726, 0.9398], ["H", "2i", 0.0285, 0.9023, 0.8311], ["H", "2i", 0.097, 0.5501, 0.1159], ["H", "2i", 0.026, 0.8415, 0.4295], ["H", "2i", 0.0974, 0.3573, 0.8341], ["H", "2i", 0.1451, 0.4284, 0.9501], ["H", "2i", 0.2475, 0.9988, 0.4797], ["H", "2i", 0.2852, 0.7014, 1.0038], ["H", "2i", 0.3322, 0.823, 0.9268], ["H", "2i", 0.311, 0.7332, 0.3465], ["H", "2i", 0.3271, 0.2182, 0.282], ["H", "2i", 0.3901, 0.4017, 0.6483], ["H", "2i", 0.4096, 0.8455, 0.6317], ["H", "2i", 0.3881, 0.3125, 0.1436], ["H", "2i", 0.4451, 0.4338, 0.0667], ["H", "2i", 0.4868, 0.5023, 0.1832], ["Cu", "2i", 0.0368, 0.5492, 0.5986], ["C", "2i", 0.0452, 0.0191, 0.8372], ["C", "2i", 0.0863, 0.4479, 0.8847], ["C", "2i", 0.146, 0.6074, 0.7747], ["C", "2i", 0.161, 0.8868, 0.4862], ["C", "2i", 0.2236, 0.7186, 0.9382], ["C", "2i", 0.2408, 0.5932, 0.8668], ["C", "2i", 0.2635, 0.2762, 0.338], ["C", "2i", 0.3149, 0.3559, 0.5058], ["C", "2i", 0.3349, 0.7991, 0.4892], ["C", "2i", 0.3743, 0.284, 0.4256], ["C", "2i", 0.3967, 0.7279, 0.411], ["C", "2i", 0.4339, 0.3477, 0.5869], ["C", "2i", 0.4492, 0.7896, 0.5694], ["C", "2i", 0.4953, 0.5857, 0.8678], ["O", "2i", 0.1493, 0.4275, 0.5053], ["O", "2i", 0.2017, 0.5309, 0.7066], ["Cl", "2i", 0.1653, 0.0749, 0.7401], ["Cl", "2i", 0.2383, 0.9532, 0.1574], ["Cl", "2i", 0.2354, 0.1121, 0.9346]], "relaxed_in": "r²SCAN+rVV10", "starting_structure": "a measured one from the Crystallography Open Database"}, "values": {"filled_shells": {"N 2p": {"electrons_per_atom": 3.3, "centre_eV": -4.83, "lower_mark_eV": -9.2, "upper_mark_eV": -0.8}, "H 1s": {"electrons_per_atom": 0.6, "centre_eV": -5.27, "lower_mark_eV": -9.1, "upper_mark_eV": -3.2}, "Cu 3d": {"electrons_per_atom": 9.3, "centre_eV": -2.75, "lower_mark_eV": -5.2, "upper_mark_eV": -1.4}, "C 2p": {"electrons_per_atom": 2.7, "centre_eV": -5.23, "lower_mark_eV": -8.9, "upper_mark_eV": -2.2}, "O 2p": {"electrons_per_atom": 4.7, "centre_eV": -4.78, "lower_mark_eV": -8.5, "upper_mark_eV": -1.1}, "Cl 3p": {"electrons_per_atom": 5.1, "centre_eV": -4.01, "lower_mark_eV": -7.5, "upper_mark_eV": -2.6}}, "shares_within_0.3_eV_of_the_valence_band_top_percent": {"C 2p": 59, "O 2p": 19, "N 2p": 14, "Cu 3d": 4, "H 1s": 3, "the rest": 2}, "shares_within_0.3_eV_of_the_conduction_band_bottom_percent": {"Cu 3d": 56, "O 2p": 21, "N 2p": 10, "C 2p": 3, "H 1s": 2, "the rest": 8}, "shares_of_the_highest_filled_state_percent": {"C 2p": 71, "O 2p": 14, "N 2p": 7, "H 1s": 5, "Cu 3d": 1, "the rest": 2}, "shares_of_the_lowest_empty_state_percent": {"Cu 3d": 56, "O 2p": 21, "N 2p": 10, "C 2p": 3, "H 1s": 2, "the rest": 8}}, "ground_state": {"method": "r²SCAN+rVV10", "program": "our DFT code", "energy_above_hull_meV_per_atom": 278, "magnetic_order": "antiferromagnetic"}, "notes_on_the_results": {"notes": ["The remaining notes are on the crystal's structure and ground state.", "Its volume ends 5% smaller than in the measured structure from which it began. The calculation leaves out thermal and zero-point expansion."]}, "run_times": {"this_property": ["Our DFT code, r²SCAN+rVV10 single point with density of states (78 atoms, 45 k-points, 240-point k-mesh for the density of states, spin-polarised): 25 min on 16 vCPUs (Intel Xeon)."]}}